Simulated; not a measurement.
{"formula": "Tl2MoBr6", "space_group": "I4/m", "property": "Bader charges", "method": {"name": "r²SCAN+U+rVV10 (U = 2.7 eV on Mo), with Bader's analysis of the density", "program": "our DFT code", "known_error": "In our tests on over 100 crystals, our DFT code's and VASP's mean charges of an element differed by 0.01 e in the median, and by about 0.3 e at most, in perchlorates, where our DFT code's match a calculation with all the electrons."}, "notes": ["Sites are numbered by element in the order of the structure's list, and are given only where an element's atoms differ by 0.05 e or more.", "A Bader charge is not an oxidation state: in a salt it's usually smaller, and in an alloy it also counts how the atoms share the space.", "Our own script averages the atoms' charges, and gives any maximum of the density on a bond between two like atoms of a non-metal or metalloid to those atoms.", "The values leave out spin–orbit coupling.", "The remaining notes are on the crystal's structure and ground state.", "r²SCAN+U+rVV10 can choose the wrong magnetic order, or give one to a crystal that really has none.", "With a U, an order of the d orbitals can distort a crystal far more than it really does."], "caution": "The crystal's structure or ground state is in some doubt; see the notes after the results.", "values": {"mean_charges_e": {"Tl": 0.73, "Mo": 1.71, "Br": -0.53}, "charges_of_unlike_sites_e": {"Br1": -0.57, "Br2": -0.51}, "mean_basin_volumes_Å3": {"Tl": 30.8, "Mo": 13.7, "Br": 32.8}}, "structure": {"cell": {"a": 6.995, "c": 11.126}, "sites": [["Tl", "4d", 0, 0.5, 0.25], ["Mo", "2a", 0, 0, 0], ["Br", "4e", 0, 0, 0.2339], ["Br", "8h", 0.1993, 0.3019, 0]], "relaxed_in": "r²SCAN+U+rVV10 (U = 2.7 eV on Mo)", "starting_structure": "a calculated one, made by putting other elements into a structure from the Materials Project or the Crystallography Open Database and relaxing it with the learned potential PET-OMat"}, "ground_state": {"method": "r²SCAN+U+rVV10", "program": "our DFT code", "energy_above_hull_meV_per_atom": 19, "magnetic_order": "antiferromagnetic"}, "notes_on_the_results": {"notes": ["The remaining notes are on the crystal's structure and ground state.", "The crystal's relaxation began in space group Fm-3m with 9 atoms in the primitive cell, and didn't keep that symmetry.", "The gap in r²SCAN+U+rVV10 may be too narrow, but a U on Mo or W can also open a gap in a crystal that is really a metal."]}, "run_times": {"this_property": ["Our DFT code, r²SCAN+U+rVV10 single point with Bader charges (18 atoms, 72 k-points, spin-polarised): 23 s on 16 vCPUs (AMD EPYC)."]}}